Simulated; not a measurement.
{"formula": "FeNi6Sn", "space_group": "P-6m2", "property": "band gap", "method": {"name": "HSE06, without phonons or spin–orbit coupling", "program": "dft", "known_error": "In our tests HSE06 closed several narrow gaps, of up to 0.3 eV, and an optical one of 0.75 eV. A zero can also be false where the real crystal has a lower symmetry."}, "notes": ["The remaining notes are on the crystal's structure and ground state.", "r²SCAN puts the magnetic metals Cr, Fe and Co too low in energy beside many of their compounds, so one that has been made can seem unstable, most of all where that element is among its competing phases.", "r²SCAN can give a metal moments that are too large, or that the real one lacks, and can choose the wrong order."], "values": {"band_gap_eV": 0.0}, "structure": {"cell": {"a": 5.13, "c": 4.132}, "sites": [["Fe", "1a", 0, 0, 0], ["Ni", "3j", 0.509, 0.491, 0], ["Ni", "3k", 0.8315, 0.1685, 0.5], ["Sn", "1d", "1/3", "2/3", 0.5]], "relaxed_in": "r²SCAN", "starting_structure": "a calculated one from the Alexandria database"}, "ground_state": {"method": "r²SCAN", "program": "dft", "energy_above_hull_meV_per_atom": 77, "band_gap_eV": 0.0, "band_gap_with_spin_orbit_eV": 0.0, "magnetic_order": "ferromagnetic"}, "notes_on_the_results": {"notes": ["Neither spin has a gap at the Fermi level in HSE06."]}, "run_times": {"this_property": ["HSE06 single point with band energies (8 atoms, 189 k-points, bands at 10 k-points, spin-polarised): 2.5 min on 16 vCPUs (Intel Xeon).", "HSE06 single point (8 atoms, 189 k-points, spin-polarised): 39 s on 16 vCPUs (Intel Xeon).", "Together these used 51 vCPU-minutes."]}}